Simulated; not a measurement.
{"formula": "UGa2", "space_group": "P6/mmm", "property": "optical response and colour of a metal", "method": {"name": "r²SCAN", "program": "dft", "known_error": "In our tests on 21 metals, its reflectance near 633 nm missed the measured one by 4 percentage points in the median, but by 19 to 28 in copper, TiN and AuAl₂, and in an earlier test by 38 in VN."}, "notes": ["The spectrum is that of independent particles, without local fields or spin–orbit coupling. The free electrons' damping isn't calculated, but taken as 0.1 eV. The transitions between bands are smeared by 0.1 eV, and their lifetimes, which would smooth peaks and dips, are left out.", "A reflectance is a flat surface's at normal incidence, and the colour is that of its mirror reflection in daylight. They and ε are means over polarisations. The film is free-standing and has that mean ε, and the sunlight is AM1.5G. The sphere is far smaller than the wavelength, and a value for a range is a mean over photon energy.", "These are the figures of the magnetic order that is given, and can change much with that order. The plasma energy and colour can be far off if the moments are false. Correlation, which makes the electrons of a narrow f band heavier, is left out, so the real plasma energies are probably lower. Its magnetic order, with its orbitals, has less symmetry than the structure, and so adds to any difference between polarisations. Domains, or warmth, would average that part out. r²SCAN misplaces the f levels of uranium, so the transitions from or to them are unreliable.", "The lowest plasmon is taken as the first energy at which ε₁ rises through zero with an ε₂ under 2, or under 5 if that zero is sharp. The strongest peak of energy loss can lie far higher. Over 8 eV ε₁ often grazes zero, so the plasmon can be many eV wide, and another zero could have counted. Its energy hasn't been tested against measurement.", "The remaining notes are on the crystal's structure and ground state.", "A partly filled 5f shell has several states in r²SCAN, and a calculation can end in one that is up to 0.1 eV per atom above the lowest, with another gap and another ranking of the magnetic orders. In our tests, r²SCAN's volumes for metals with moments on uranium ran from 4% too small to 7% too large.", "DFT can miss strong correlation in the 5f bands of uranium, so the real states at the Fermi level may be quite different.", "r²SCAN can give a metal moments that are too large, or that the real one lacks, and can choose the wrong order."], "caution": "The crystal's structure or ground state is in some doubt; see the notes after the results.", "structure": {"cell": {"a": 4.241, "c": 4.1}, "sites": [["U", "1a", 0, 0, 0], ["Ga", "2d", "1/3", "2/3", 0.5]], "relaxed_in": "r²SCAN", "starting_structure": "a measured one from the Crystallography Open Database"}, "values": {"unscreened_plasma_energy_of_free_electrons_eV": 2.17, "polarisation_of_plasmon_and_onset": "across c", "lowest_plasmon_eV": 14.09, "interband_onset_eV": null, "reflectance_percent": {"450 nm": 48, "550 nm": 52, "633 nm": 52, "650 nm": 51}, "permittivity_at_633_nm": {"ε1": 8.5, "ε2": 23}, "interband_ε2": {"0.5 eV": 38, "0.75 eV": 28, "1 eV": 29, "1.25 eV": 24, "1.5 eV": 23, "2 eV": 24, "3 eV": 14, "5 eV": 12}, "colour_CIELAB": {"L*": 77, "a*": 0, "b*": 5, "C*": 5}, "sunlight_absorbed_by_an_opaque_piece_percent": 48, "daylight_through_a_10_nm_film_percent": 22, "width_of_hyperbolic_range_eV": null, "absorption_of_a_small_sphere_in_water_um2_per_um3": {"400 to 700 nm": 14, "700 to 1350 nm": 4.7}, "mean_interband_ε2_from_800_to_2500_nm": 27}, "ground_state": {"method": "r²SCAN", "program": "dft", "energy_above_hull_meV_per_atom": 0, "magnetic_order": "antiferromagnetic"}, "notes_on_the_results": {"notes": ["The free electrons' plasma energy is 2.17 eV (2.2 across c and 2.1 along c). The plasmon is given for light polarised across c, where the crystal conducts best. That polarisation's ε₁ first rises through zero at 0.49 eV, but with an ε₂ of 45 that is too damped to count as a plasmon. The lowest zero that is sharp, or has little loss, is the plasmon at 14.09 eV.", "For light polarised across c, the ε₂ of the transitions between bands is already over 1 at 0.3 eV, the lowest energy that is looked at, so no onset is given. A clear window, in which it stays under 1 just above the plasmon, is looked for only where the plasmon lies under 5 eV.", "At 633 nm, depending on the polarisation, the reflectance runs from 49 to 57%, a contrast of 8 points.", "The absorption of a small sphere of it in water has no strong, clear peak between 0.5 and 5 eV, but rises to 39 μm² per μm³ by 5 eV. The sphere's plasmon needs ε₁ near −3.5 and a small ε₂.", "From 0.3 eV, the lowest energy that is looked at, to 0.62 eV, ε₁ is negative for one polarisation and positive for another, and that is the widest of several such stretches. But to count as hyperbolic it has to be larger in size than ε₂ in both, and no such range is 0.05 eV wide. Within that stretch it comes nearest at 0.34 eV, where ε is −7.9 + 73i across c and −6.7 + 59i along c.", "The order of its spins splits polarisations that the structure makes alike, so its contrast between polarisations and any hyperbolic range may owe something to that order, and aren't given as values.", "The remaining notes are on the crystal's structure and ground state.", "The ground state's moments on uranium are the spins alone, without the orbital moments that spin–orbit coupling brings. The real moments on uranium, and their order, may be quite different, and in many such metals they vanish.", "In its magnetic order, a distortion strains the crystal by up to 0.9% and shifts atoms by up to 0.01 Å, which is averaged out in the structure that is given."]}, "run_times": {"this_property": ["r²SCAN single point with independent-particle optics (12 atoms, 1,024 k-points, 121 empty bands, spin-polarised): 2.0 h on 16 vCPUs (AMD EPYC)."]}}